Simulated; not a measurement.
{"formula": "K2NaBP2", "space_group": "C2/m", "property": "electronic permittivity and Born charges", "method": {"name": "HSE06 perturbation theory, with the ions held, on the structure from r²SCAN+rVV10", "program": "dft", "known_error": "In our tests of HSE06 on 19 crystals without moments, the electronic permittivity was typically 2% from the measured one, and at worst 35% too low."}, "notes": ["The indices and the reflectance, at normal incidence, hold well below the gap and above the vibrations, and the polarisability is by Clausius and Mossotti's relation. A single permittivity is a mean over directions, and the single index and the reflectance follow from the mean electronic permittivity. The principal indices are listed lowest first, and the birefringence is their spread.", "Tensors have x along a and y in the plane of a and b, and a Born tensor is that of the atom at its site's listed position, with a row for each direction of the field. An element's sites are numbered in the structure's order.", "The structure's stability wasn't tested in HSE06.", "The remaining notes are on the crystal's structure and ground state.", "The gap in r²SCAN+rVV10 is typically 20 to 30% too narrow, by our tests."], "values": {"electronic_permittivity": 4.11, "refractive_index": 2.03, "principal_refractive_indices": [1.858, 2.066, 2.145], "birefringence": 0.287, "reflectance_below_the_gap": 0.115, "electronic_polarisability_Å3_per_formula_unit": 19.4, "electronic_permittivity_tensor": [[4.6, 0, 0], [0, 3.45, 0], [0, 0, 4.27]], "born_charges_e": [{"site": "K1", "mean": 1.02, "tensor": [[1.1, 0, 0.38], [0, 1.05, 0], [0.05, 0, 0.9]]}, {"site": "K2", "mean": 1.18, "tensor": [[1.02, 0, -0.29], [0, 1.3, 0], [-0.2, 0, 1.23]]}, {"site": "Na", "mean": 1.06, "tensor": [[1.13, 0, -0.19], [0, 0.98, 0], [0.26, 0, 1.05]]}, {"site": "B1", "mean": 0.82, "tensor": [[2.82, 0, 2.44], [0, -0.88, 0], [2.06, 0, 0.53]]}, {"site": "B2", "mean": 0.65, "tensor": [[0.76, 0, -1.92], [0, -0.76, 0], [-2.47, 0, 1.94]]}, {"site": "P1", "mean": -1.93, "tensor": [[-1.99, 0, 0.69], [0, -1.25, 0], [1.15, 0, -2.54]]}, {"site": "P2", "mean": -2.06, "tensor": [[-3.06, 0, -0.86], [0, -1.27, 0], [-1.05, 0, -1.87]]}]}, "structure": {"cell": {"a": 12.406, "b": 4.959, "c": 12.019, "beta": 120.44}, "sites": [["K", "4i", 0.3234, 0, 0.4086], ["K", "4i", 0.4844, 0, 0.8227], ["Na", "4i", 0.2022, 0, 0.8669], ["B", "2a", 0, 0, 0], ["B", "2c", 0, 0, 0.5], ["P", "4i", 0.0323, 0, 0.3722], ["P", "4i", 0.1654, 0, 0.0896]], "relaxed_in": "r²SCAN+rVV10", "starting_structure": "a measured one from the Crystallography Open Database"}, "ground_state": {"method": "r²SCAN+rVV10", "program": "dft", "energy_above_hull_meV_per_atom": 0, "magnetic_order": "none"}, "run_times": {"this_property": ["HSE06 single point (12 atoms, 24 k-points): 8 s on 16 vCPUs (AMD EPYC).", "HSE06 DFPT permittivity and Born charges with their ground state (12 atoms, 24 k-points, further k-points of its own for the field's response): 2.2 min on 32 vCPUs (Intel Xeon).", "Together these used 73 vCPU-minutes."]}}